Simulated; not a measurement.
{"formula": "K2Pb(SO4)2", "space_group": "R-3m", "property": "electric field gradients and quadrupole couplings", "method": {"name": "r²SCAN", "program": "dft", "known_error": "In our tests on 74 crystals, 83 quadrupole couplings of various elements lay typically 10% from the measured ones, and within 25% four times in five, though small ones can be far off."}, "notes": ["The gradients are for atoms at rest. Vzz is the tensor's principal value of largest size. A coupling is the size of eQVzz/h, for the isotope's tabulated quadrupole moment Q (Stone, IAEA, INDC(NDS)-0833, 2021). A site's number counts its element's sites in the structure's order.", "Spin–orbit coupling is left out, which can move the gradients at and beside Pb. In our tests it moved some heavy elements' by next to nothing, and Bi's in Bi₂Se₃ by over half.", "We haven't compared a gradient at Pb with measurement, so the known error doesn't cover it.", "The remaining notes are on the crystal's structure and ground state.", "The gap in r²SCAN is typically 20 to 30% too narrow, by our tests.", "With spin–orbit coupling a gap in r²SCAN is usually too narrow, so it needn't be nearer the real one than the gap without."], "caution": "The crystal's structure or ground state is in some doubt; see the notes after the results.", "values": {"sites": {"K": {"Vzz_1e21_V_per_m2": -0.37, "asymmetry": 0.0, "Vzz_axis": "along c (towards a neighbouring O)", "isotope": "39K", "quadrupole_coupling_size_MHz": 0.536, "highest_NQR_line_MHz": 0.268}, "Pb": {"Vzz_1e21_V_per_m2": -15.9, "asymmetry": 0.0}, "S": {"Vzz_1e21_V_per_m2": -0.72, "asymmetry": 0.0, "isotope": "33S", "quadrupole_coupling_size_MHz": 1.21, "highest_NQR_line_MHz": 0.603}, "O1": {"Vzz_1e21_V_per_m2": 13.1, "asymmetry": 0.0, "isotope": "17O", "quadrupole_coupling_size_MHz": 8.09, "highest_NQR_line_MHz": 2.43}, "O2": {"Vzz_1e21_V_per_m2": 13.3, "asymmetry": 0.09, "isotope": "17O", "quadrupole_coupling_size_MHz": 8.22, "highest_NQR_line_MHz": 2.46}}}, "structure": {"cell": {"a": 5.495, "c": 20.831}, "sites": [["K", "6c", 0, 0, 0.2019], ["Pb", "3a", 0, 0, 0], ["S", "6c", 0, 0, 0.4022], ["O", "6c", 0, 0, 0.3315], ["O", "18h", 0.1471, 0.8529, 0.5734]], "relaxed_in": "r²SCAN", "starting_structure": "a measured one from the Crystallography Open Database"}, "ground_state": {"method": "r²SCAN", "program": "dft", "energy_above_hull_meV_per_atom": 0, "magnetic_order": "none"}, "notes_on_the_results": {"notes": ["The remaining notes are on the crystal's structure and ground state.", "Learned potentials relaxed some other structures of this formula and put them higher, and DFT didn't calculate them, so one may still be lower."]}, "run_times": {"this_property": ["r²SCAN single point with electric field gradients (13 atoms, 245 k-points): 12 s on 4 vCPUs (AMD EPYC)."]}}